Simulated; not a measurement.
{"material": "amorphous Si₀.₈Al₀.₂O₁.₆₃N₀.₁₈ on GaN", "family": "amorphous insulators on GaN and silicon carbide", "design": {"channel": "GaN", "host": "Si", "guest": "Al", "share": 0.2, "nitrogen": 0.1}, "what": "one periodic stack of amorphous Si₀.₈Al₀.₂O₁.₆₃N₀.₁₈ and GaN(0001), with two interfaces", "formula": "Al9Ga120H18N129O81Si36", "method": "Quenched from the melt with the learned potential PET-MAD, and partly relaxed in r²SCAN with the channel's inner planes held. The barriers use this stack's line-up, HSE06 edges for the channel, and dielectric-dependent PBE0 edges for the vibrating glass. The channel is two mirrored halves, whose backs are capped with hydrogen and face each other across a gap.", "check_against_measurements": {"summary": "Barriers for holes were compared with 18 photoemission values from three groups, mostly of simple oxides on GaN. A change of insulator within one group's values was 0.63 eV off, against 1.03 eV for predicting no change, but among the metal oxides alone it was hardly better than predicting no change. Barriers for electrons failed the same check (1.6 eV off, no better than no change), and oxynitrides, the interface's own dipole and the other properties are unchecked.", "properties": {"barrier for holes": {"bar": "missed, with an error in a change of 0.63 eV, where 0.5 was allowed and predicting no change gives 1.03", "least_change_taken_as_resolved": "0.65 eV"}}, "failed": {"barrier for electrons": "an error in a change of 1.63 eV, against a bar of 0.50 and 1.60 for predicting no change"}}, "known_limit": "Against 12 measured cases on GaN and SiC, ten of this method's conduction edges were within about 0.8 eV, as often high as low. MgO's was about 3 eV too low, and that of an oxide of Al and Ti 1.5 eV too high. So a change in the barrier for electrons between insulators was no better than predicting none.", "caveats": ["By our own rule, a cell is partly crystallised if its cations' strongest Bragg peak is over half a perfect crystal's. Glassy ones have 0.15 to 0.4 of it, and some lie between.", "The hybrid's gaps of these glasses can miss those of real films by about 2 eV either way. Silica's is 9.9 eV against a measured 8.9 (Afanas'ev and Stesmans, 2000), and MgO's barriers on GaN are 2.3 eV for holes and 0.1 for electrons, against a measured 1.2 and 2.8 (Supardan and colleagues, 2019)."], "against_photoemission": "This very pair wasn't compared. In the check's SiO₂ on GaN, the barrier for holes is within 0.1 eV of the median of 2 series of measurements (whose values span 1.2 eV). Nitrogen moves the valence edge, and this design may miss by another amount.", "quench_ps": 13.8, "partly_crystallised": false, "strongest_bragg_peak_of_the_cations": 0.171, "barriers_ev": {"electrons": 3.983, "holes": 1.087}, "r2scan_gap_at_one_k_point_ev": 0.669, "largest_force_left_ev_angstrom": 0.691, "structure_from_learned_potential": {"lattice_angstrom": [[9.567, 5.524, 0.0], [-9.567, 5.524, 0.0], [0.0, 0.0, 47.182]], "sites_fractional": [["Ga", 0.0052, 0.5034, 0.5944], ["Ga", 0.154, 0.8263, 0.5956], ["Ga", 0.9941, 0.0045, 0.5892], ["Ga", 0.1665, 0.3396, 0.5938], ["Ga", 0.3289, 0.6623, 0.5957], ["Ga", 0.3323, 0.1684, 0.5941], ["Ga", 0.4987, 0.5015, 0.5952], ["Ga", 0.6694, 0.8369, 0.595], ["Ga", 0.4862, 0.9952, 0.5976], ["Ga", 0.6752, 0.3362, 0.5925], ["Ga", 0.8268, 0.6698, 0.5971], ["Ga", 0.8271, 0.1832, 0.592], ["N", 0.1697, 0.6724, 0.5801], ["N", 0.3229, 0.9958, 0.5826], ["N", 0.1654, 0.1679, 0.5808], ["N", 0.3341, 0.5021, 0.5804], ["N", 0.499, 0.8352, 0.5838], ["N", 0.5024, 0.3322, 0.5817], ["N", 0.6657, 0.6695, 0.5809], ["N", 0.8313, 0.0129, 0.5811], ["N", 0.6495, 0.1558, 0.5801], ["N", 0.8386, 0.5115, 0.5812], ["N", 0.9914, 0.8358, 0.5818], ["N", 0.9998, 0.3345, 0.5796], ["Ga", 0.1676, 0.6674, 0.5395], ["Ga", 0.3321, 0.9988, 0.5403], ["Ga", 0.1676, 0.1678, 0.5389], ["Ga", 0.3341, 0.5012, 0.5396], ["Ga", 0.4995, 0.8336, 0.5409], ["Ga", 0.5005, 0.3337, 0.5398], ["Ga", 0.667, 0.6666, 0.5399], ["Ga", 0.8317, 0.0012, 0.5389], ["Ga", 0.6633, 0.1642, 0.5389], ["Ga", 0.8351, 0.5027, 0.5397], ["Ga", 0.9987, 0.8318, 0.5395], ["Ga", 0.0006, 0.3339, 0.5388], ["N", 0.0, 0.5, 0.5261], ["N", 0.1667, 0.8333, 0.5261], ["N", 0.0, 0.0, 0.5261], ["N", 0.1667, 0.3333, 0.5261], ["N", 0.3333, 0.6667, 0.5261], ["N", 0.3333, 0.1667, 0.5261], ["N", 0.5, 0.5, 0.5261], ["N", 0.6667, 0.8333, 0.5261], ["N", 0.5, 0.0, 0.5261], ["N", 0.6667, 0.3333, 0.5261], ["N", 0.8333, 0.6667, 0.5261], ["N", 0.8333, 0.1667, 0.5261], ["Ga", 0.0, 0.5, 0.4846], ["Ga", 0.1667, 0.8333, 0.4846], ["Ga", 0.0, 0.0, 0.4846], ["Ga", 0.1667, 0.3333, 0.4846], ["Ga", 0.3333, 0.6667, 0.4846], ["Ga", 0.3333, 0.1667, 0.4846], ["Ga", 0.5, 0.5, 0.4846], ["Ga", 0.6667, 0.8333, 0.4846], ["Ga", 0.5, 0.0, 0.4846], ["Ga", 0.6667, 0.3333, 0.4846], ["Ga", 0.8333, 0.6667, 0.4846], ["Ga", 0.8333, 0.1667, 0.4846], ["N", 0.1667, 0.6667, 0.471], ["N", 0.3333, 1.0, 0.471], ["N", 0.1667, 0.1667, 0.471], ["N", 0.3333, 0.5, 0.471], ["N", 0.5, 0.8333, 0.471], ["N", 0.5, 0.3333, 0.471], ["N", 0.6667, 0.6667, 0.471], ["N", 0.8333, 1.0, 0.471], ["N", 0.6667, 0.1667, 0.471], ["N", 0.8333, 0.5, 0.471], ["N", 0.0, 0.8333, 0.471], ["N", 1.0, 0.3333, 0.471], ["Ga", 0.1667, 0.6667, 0.4295], ["Ga", 0.3333, 1.0, 0.4295], ["Ga", 0.1667, 0.1667, 0.4295], ["Ga", 0.3333, 0.5, 0.4295], ["Ga", 0.5, 0.8333, 0.4295], ["Ga", 0.5, 0.3333, 0.4295], ["Ga", 0.6667, 0.6667, 0.4295], ["Ga", 0.8333, 1.0, 0.4295], ["Ga", 0.6667, 0.1667, 0.4295], ["Ga", 0.8333, 0.5, 0.4295], ["Ga", 0.0, 0.8333, 0.4295], ["Ga", 1.0, 0.3333, 0.4295], ["N", 0.0, 0.5, 0.416], ["N", 0.1667, 0.8333, 0.416], ["N", 0.0, 0.0, 0.416], ["N", 0.1667, 0.3333, 0.416], ["N", 0.3333, 0.6667, 0.416], ["N", 0.3333, 0.1667, 0.416], ["N", 0.5, 0.5, 0.416], ["N", 0.6667, 0.8333, 0.416], ["N", 0.5, 0.0, 0.416], ["N", 0.6667, 0.3333, 0.416], ["N", 0.8333, 0.6667, 0.416], ["N", 0.8333, 0.1667, 0.416], ["Ga", 0.0, 0.5, 0.3745], ["Ga", 0.1667, 0.8333, 0.3745], ["Ga", 0.0, 0.0, 0.3745], ["Ga", 0.1667, 0.3333, 0.3745], ["Ga", 0.3333, 0.6667, 0.3745], ["Ga", 0.3333, 0.1667, 0.3745], ["Ga", 0.5, 0.5, 0.3745], ["Ga", 0.6667, 0.8333, 0.3745], ["Ga", 0.5, 0.0, 0.3745], ["Ga", 0.6667, 0.3333, 0.3745], ["Ga", 0.8333, 0.6667, 0.3745], ["Ga", 0.8333, 0.1667, 0.3745], ["N", 0.1667, 0.6667, 0.3609], ["N", 0.3333, 1.0, 0.3609], ["N", 0.1667, 0.1667, 0.3609], ["N", 0.3333, 0.5, 0.3609], ["N", 0.5, 0.8333, 0.3609], ["N", 0.5, 0.3333, 0.3609], ["N", 0.6667, 0.6667, 0.3609], ["N", 0.8333, 1.0, 0.3609], ["N", 0.6667, 0.1667, 0.3609], ["N", 0.8333, 0.5, 0.3609], ["N", 0.0, 0.8333, 0.3609], ["N", 1.0, 0.3333, 0.3609], ["H", 0.3333, 1.0, 0.3393], ["H", 0.1667, 0.1667, 0.3393], ["H", 0.3333, 0.5, 0.3393], ["H", 0.5, 0.8333, 0.3393], ["H", 0.6667, 0.6667, 0.3393], ["H", 0.6667, 0.1667, 0.3393], ["H", 0.8333, 0.5, 0.3393], ["H", 0.0, 0.8333, 0.3393], ["H", 1.0, 0.3333, 0.3393], ["Ga", 0.001, 0.4999, 0.0052], ["Ga", 0.1689, 0.8407, 0.9992], ["Ga", 0.0053, 0.0032, 0.0054], ["Ga", 0.1764, 0.3352, 0.9956], ["Ga", 0.3393, 0.6708, 0.0037], ["Ga", 0.3402, 0.1689, 0.998], ["Ga", 0.505, 0.5014, 0.9984], ["Ga", 0.6746, 0.8361, 0.9985], ["Ga", 0.5082, 0.008, 0.0001], ["Ga", 0.6781, 0.3353, 0.9991], ["Ga", 0.8393, 0.6714, 0.9999], ["Ga", 0.8373, 0.1672, 0.005], ["N", 0.1702, 0.6696, 0.0121], ["N", 0.3377, 0.0007, 0.0134], ["N", 0.1747, 0.1727, 0.0142], ["N", 0.3363, 0.5025, 0.0128], ["N", 0.5063, 0.8369, 0.0122], ["N", 0.5093, 0.3357, 0.0119], ["N", 0.6699, 0.6683, 0.0125], ["N", 0.8349, 0.9994, 0.016], ["N", 0.6723, 0.17, 0.0159], ["N", 0.8379, 0.5037, 0.0144], ["N", 0.0033, 0.8351, 0.0152], ["N", 0.0096, 0.3368, 0.0126], ["Ga", 0.1677, 0.6686, 0.0557], ["Ga", 0.3338, 0.0009, 0.0546], ["Ga", 0.1692, 0.1687, 0.055], ["Ga", 0.3335, 0.4986, 0.0548], ["Ga", 0.5025, 0.8353, 0.055], ["Ga", 0.501, 0.3332, 0.054], ["Ga", 0.6669, 0.6668, 0.0543], ["Ga", 0.8327, 0.9987, 0.0565], ["Ga", 0.6664, 0.1674, 0.0561], ["Ga", 0.832, 0.5, 0.0557], ["Ga", 0.0001, 0.8327, 0.0559], ["Ga", 0.0026, 0.3332, 0.0555], ["N", 0.0, 0.5, 0.0686], ["N", 0.1667, 0.8333, 0.0686], ["N", 0.0, 0.0, 0.0686], ["N", 0.1667, 0.3333, 0.0686], ["N", 0.3333, 0.6667, 0.0686], ["N", 0.3333, 0.1667, 0.0686], ["N", 0.5, 0.5, 0.0686], ["N", 0.6667, 0.8333, 0.0686], ["N", 0.5, 0.0, 0.0686], ["N", 0.6667, 0.3333, 0.0686], ["N", 0.8333, 0.6667, 0.0686], ["N", 0.8333, 0.1667, 0.0686], ["Ga", 0.0, 0.5, 0.1101], ["Ga", 0.1667, 0.8333, 0.1101], ["Ga", 0.0, 0.0, 0.1101], ["Ga", 0.1667, 0.3333, 0.1101], ["Ga", 0.3333, 0.6667, 0.1101], ["Ga", 0.3333, 0.1667, 0.1101], ["Ga", 0.5, 0.5, 0.1101], ["Ga", 0.6667, 0.8333, 0.1101], ["Ga", 0.5, 0.0, 0.1101], ["Ga", 0.6667, 0.3333, 0.1101], ["Ga", 0.8333, 0.6667, 0.1101], ["Ga", 0.8333, 0.1667, 0.1101], ["N", 0.1667, 0.6667, 0.1237], ["N", 0.3333, 1.0, 0.1237], ["N", 0.1667, 0.1667, 0.1237], ["N", 0.3333, 0.5, 0.1237], ["N", 0.5, 0.8333, 0.1237], ["N", 0.5, 0.3333, 0.1237], ["N", 0.6667, 0.6667, 0.1237], ["N", 0.8333, 1.0, 0.1237], ["N", 0.6667, 0.1667, 0.1237], ["N", 0.8333, 0.5, 0.1237], ["N", 0.0, 0.8333, 0.1237], ["N", 1.0, 0.3333, 0.1237], ["Ga", 0.1667, 0.6667, 0.1651], ["Ga", 0.3333, 1.0, 0.1651], ["Ga", 0.1667, 0.1667, 0.1651], ["Ga", 0.3333, 0.5, 0.1651], ["Ga", 0.5, 0.8333, 0.1651], ["Ga", 0.5, 0.3333, 0.1651], ["Ga", 0.6667, 0.6667, 0.1651], ["Ga", 0.8333, 1.0, 0.1651], ["Ga", 0.6667, 0.1667, 0.1651], ["Ga", 0.8333, 0.5, 0.1651], ["Ga", 0.0, 0.8333, 0.1651], ["Ga", 1.0, 0.3333, 0.1651], ["N", 0.0, 0.5, 0.1787], ["N", 0.1667, 0.8333, 0.1787], ["N", 0.0, 0.0, 0.1787], ["N", 0.1667, 0.3333, 0.1787], ["N", 0.3333, 0.6667, 0.1787], ["N", 0.3333, 0.1667, 0.1787], ["N", 0.5, 0.5, 0.1787], ["N", 0.6667, 0.8333, 0.1787], ["N", 0.5, 0.0, 0.1787], ["N", 0.6667, 0.3333, 0.1787], ["N", 0.8333, 0.6667, 0.1787], ["N", 0.8333, 0.1667, 0.1787], ["Ga", 0.0, 0.5, 0.2202], ["Ga", 0.1667, 0.8333, 0.2202], ["Ga", 0.0, 0.0, 0.2202], ["Ga", 0.1667, 0.3333, 0.2202], ["Ga", 0.3333, 0.6667, 0.2202], ["Ga", 0.3333, 0.1667, 0.2202], ["Ga", 0.5, 0.5, 0.2202], ["Ga", 0.6667, 0.8333, 0.2202], ["Ga", 0.5, 0.0, 0.2202], ["Ga", 0.6667, 0.3333, 0.2202], ["Ga", 0.8333, 0.6667, 0.2202], ["Ga", 0.8333, 0.1667, 0.2202], ["N", 0.1667, 0.6667, 0.2338], ["N", 0.3333, 1.0, 0.2338], ["N", 0.1667, 0.1667, 0.2338], ["N", 0.3333, 0.5, 0.2338], ["N", 0.5, 0.8333, 0.2338], ["N", 0.5, 0.3333, 0.2338], ["N", 0.6667, 0.6667, 0.2338], ["N", 0.8333, 1.0, 0.2338], ["N", 0.6667, 0.1667, 0.2338], ["N", 0.8333, 0.5, 0.2338], ["N", 0.0, 0.8333, 0.2338], ["N", 1.0, 0.3333, 0.2338], ["H", 0.3333, 1.0, 0.2554], ["H", 0.1667, 0.1667, 0.2554], ["H", 0.3333, 0.5, 0.2554], ["H", 0.5, 0.8333, 0.2554], ["H", 0.6667, 0.6667, 0.2554], ["H", 0.6667, 0.1667, 0.2554], ["H", 0.8333, 0.5, 0.2554], ["H", 0.0, 0.8333, 0.2554], ["H", 1.0, 0.3333, 0.2554], ["Si", 0.2452, 0.7559, 0.8043], ["Si", 0.4056, 0.3997, 0.7639], ["Al", 0.1411, 0.1427, 0.9472], ["O", 0.7483, 0.7671, 0.8739], ["N", 0.4499, 0.1755, 0.6957], ["O", 0.8219, 0.9547, 0.6818], ["O", 0.7268, 0.3394, 0.7557], ["O", 0.0322, 0.5816, 0.8724], ["O", 0.9456, 0.6153, 0.7431], ["O", 0.9793, 0.3698, 0.9076], ["N", 0.3722, 0.7977, 0.9375], ["O", 0.5191, 0.4984, 0.6321], ["O", 0.8111, 0.9231, 0.7707], ["Al", 0.4074, 0.3863, 0.8689], ["Si", 0.5748, 0.266, 0.7721], ["Al", 0.8852, 0.1937, 0.9002], ["Si", 0.8826, 0.8299, 0.8536], ["O", 0.1874, 0.8619, 0.8858], ["O", 0.2961, 0.3022, 0.7877], ["O", 0.0263, 0.1698, 0.774], ["Si", 0.4398, 0.9643, 0.9362], ["O", 0.3444, 0.6668, 0.6353], ["Si", 0.5794, 0.6213, 0.7055], ["O", 0.3369, 0.5396, 0.9204], ["Si", 0.3852, 0.7002, 0.9117], ["O", 0.0285, 0.6083, 0.9306], ["O", 0.0942, 0.146, 0.8238], ["O", 0.8001, 0.3192, 0.6191], ["Si", 0.4653, 0.6995, 0.7814], ["O", 0.8018, 0.6828, 0.7839], ["O", 0.7224, 0.1514, 0.9168], ["O", 0.4852, 0.5051, 0.9605], ["O", 0.6574, 0.1677, 0.851], ["N", 0.4479, 0.1214, 0.7545], ["Si", 0.8491, 0.0133, 0.9507], ["Si", 0.9841, 0.0581, 0.6867], ["Si", 0.1893, 0.5724, 0.6545], ["O", 0.319, 0.1644, 0.6347], ["O", 0.9175, 0.7046, 0.8514], ["O", 0.6702, 0.3771, 0.6565], ["O", 0.7675, 0.4386, 0.8379], ["Si", 0.8118, 0.3721, 0.6524], ["N", 0.0245, 0.9758, 0.8684], ["O", 0.4241, 0.0755, 0.9154], ["O", 0.8061, 0.1547, 0.7536], ["O", 0.1305, 0.4466, 0.6781], ["Si", 0.971, 0.6878, 0.6554], ["O", 0.1401, 0.8341, 0.9616], ["O", 0.0487, 0.9938, 0.7081], ["O", 0.2825, 0.2763, 0.6803], ["O", 0.0989, 0.6585, 0.7888], ["Al", 0.3867, 0.7552, 0.7263], ["Si", 0.1233, 0.9015, 0.7015], ["O", 0.4894, 0.8085, 0.757], ["N", 0.5477, 0.0601, 0.9621], ["O", 0.4163, 0.548, 0.7662], ["O", 0.0594, 0.0875, 0.6549], ["O", 0.8208, 0.6492, 0.6382], ["O", 0.9369, 0.5283, 0.6616], ["O", 0.2082, 0.3317, 0.6304], ["O", 0.9205, 0.1516, 0.865], ["O", 0.998, 0.4264, 0.7644], ["Si", 0.9474, 0.4951, 0.9053], ["O", 0.8521, 0.8703, 0.8228], ["O", 0.7551, 0.8575, 0.6292], ["O", 0.2922, 0.6926, 0.8841], ["O", 0.9229, 0.0793, 0.9209], ["O", 0.5554, 0.4061, 0.7691], ["O", 0.0059, 0.2006, 0.7002], ["Si", 0.7082, 0.1822, 0.9495], ["Si", 0.408, 0.0436, 0.7203], ["Si", 0.4081, 0.3028, 0.7016], ["O", 0.3476, 0.6908, 0.8033], ["O", 0.2182, 0.7737, 0.8372], ["Si", 0.0697, 0.5944, 0.7568], ["O", 0.7155, 0.8715, 0.9603], ["Si", 0.8566, 0.0841, 0.7778], ["O", 0.577, 0.2405, 0.8056], ["O", 0.7489, 0.3312, 0.9634], ["O", 0.0886, 0.767, 0.6316], ["N", 0.3068, 0.1488, 0.9597], ["Al", 0.4043, 0.828, 0.6591], ["O", 0.7955, 0.0938, 0.8079], ["O", 0.6668, 0.691, 0.675], ["O", 0.8564, 0.2664, 0.6662], ["O", 0.4433, 0.9248, 0.7081], ["O", 0.6177, 0.879, 0.8511], ["O", 0.2401, 0.7116, 0.6742], ["O", 0.3084, 0.9057, 0.7887], ["Si", 0.095, 0.9318, 0.8953], ["O", 0.8272, 0.1434, 0.965], ["O", 0.9854, 0.8244, 0.9184], ["Si", 0.8537, 0.5459, 0.8631], ["Si", 0.1462, 0.1621, 0.7916], ["O", 0.4881, 0.5714, 0.8639], ["Si", 0.278, 0.9955, 0.7657], ["Al", 0.7898, 0.6038, 0.7524], ["O", 0.1731, 0.0379, 0.7809], ["Si", 0.2164, 0.2202, 0.6498], ["N", 0.7972, 0.4821, 0.8952], ["Al", 0.3799, 0.0822, 0.6606], ["Si", 0.0712, 0.1463, 0.8574], ["O", 0.6009, 0.7326, 0.8001], ["Si", 0.0013, 0.7306, 0.9434], ["O", 0.9047, 0.3611, 0.715], ["Al", 0.6428, 0.5246, 0.6562], ["O", 0.5346, 0.4614, 0.6915], ["O", 0.5722, 0.8671, 0.6633], ["O", 0.19, 0.0827, 0.913], ["O", 0.3609, 0.33, 0.7323], ["O", 0.9896, 0.022, 0.966], ["Si", 0.591, 0.742, 0.8699], ["O", 0.4607, 0.6603, 0.7088], ["O", 0.5449, 0.7707, 0.9009], ["Si", 0.3526, 0.4281, 0.9396], ["N", 0.1942, 0.3242, 0.956], ["O", 0.2257, 0.957, 0.6746], ["O", 0.2107, 0.6552, 0.7382], ["Si", 0.7659, 0.7987, 0.7938], ["Al", 0.7217, 0.0563, 0.8413], ["Si", 0.6209, 0.2847, 0.8392], ["O", 0.9921, 0.7582, 0.6864], ["O", 0.3984, 0.3323, 0.9152], ["O", 0.2187, 0.274, 0.8691], ["Si", 0.8597, 0.3172, 0.7477], ["O", 0.8622, 0.6647, 0.9625], ["N", 0.2301, 0.9372, 0.731], ["Si", 0.1855, 0.7308, 0.8695], ["O", 0.0932, 0.4994, 0.6269], ["O", 0.6868, 0.6374, 0.7296], ["Si", 0.981, 0.325, 0.6901], ["Si", 0.3575, 0.1696, 0.9263], ["O", 0.4366, 0.985, 0.6384], ["O", 0.5009, 0.3073, 0.855], ["Si", 0.7016, 0.8458, 0.6613]]}, "structure_after_r2scan": {"lattice_angstrom": [[9.567, 5.524, 0.0], [-9.567, 5.524, 0.0], [0.0, 0.0, 47.182]], "sites_fractional": [["Ga", 0.004, 0.5, 0.5964], ["Ga", 0.1498, 0.8211, 0.5963], ["Ga", 0.9914, 0.0023, 0.5909], ["Ga", 0.1673, 0.3367, 0.5918], ["Ga", 0.3285, 0.6605, 0.5964], ["Ga", 0.3314, 0.1669, 0.5935], ["Ga", 0.4961, 0.4997, 0.5941], ["Ga", 0.6689, 0.8367, 0.5949], ["Ga", 0.4859, 0.9941, 0.5987], ["Ga", 0.671, 0.3368, 0.5973], ["Ga", 0.8253, 0.6685, 0.5965], ["Ga", 0.8294, 0.1841, 0.5918], ["N", 0.1682, 0.6693, 0.5806], ["N", 0.3209, 0.9925, 0.5831], ["N", 0.1636, 0.164, 0.5804], ["N", 0.3332, 0.5016, 0.5796], ["N", 0.4984, 0.8346, 0.5839], ["N", 0.5011, 0.3308, 0.5816], ["N", 0.6641, 0.6688, 0.5805], ["N", 0.8309, 0.013, 0.5809], ["N", 0.6491, 0.1592, 0.5817], ["N", 0.8349, 0.5073, 0.5822], ["N", 0.9903, 0.8351, 0.5817], ["N", 0.0034, 0.337, 0.579], ["Ga", 0.1671, 0.6666, 0.5401], ["Ga", 0.3317, 0.9979, 0.5408], ["Ga", 0.1669, 0.1668, 0.5389], ["Ga", 0.3343, 0.5015, 0.5392], ["Ga", 0.4992, 0.8338, 0.5412], ["Ga", 0.5016, 0.3335, 0.5402], ["Ga", 0.6669, 0.6666, 0.5398], ["Ga", 0.8322, 0.0017, 0.5391], ["Ga", 0.6623, 0.1653, 0.5402], ["Ga", 0.834, 0.5011, 0.5408], ["Ga", 0.9986, 0.832, 0.5398], ["Ga", 0.0008, 0.3348, 0.5386], ["N", 0.0, 0.5, 0.5261], ["N", 0.1667, 0.8333, 0.5261], ["N", 0.0, 0.0, 0.5261], ["N", 0.1667, 0.3333, 0.5261], ["N", 0.3333, 0.6667, 0.5261], ["N", 0.3333, 0.1667, 0.5261], ["N", 0.5, 0.5, 0.5261], ["N", 0.6667, 0.8333, 0.5261], ["N", 0.5, 0.0, 0.5261], ["N", 0.6667, 0.3333, 0.5261], ["N", 0.8333, 0.6667, 0.5261], ["N", 0.8333, 0.1667, 0.5261], ["Ga", 0.0, 0.5, 0.4846], ["Ga", 0.1667, 0.8333, 0.4846], ["Ga", 0.0, 0.0, 0.4846], ["Ga", 0.1667, 0.3333, 0.4846], ["Ga", 0.3333, 0.6667, 0.4846], ["Ga", 0.3333, 0.1667, 0.4846], ["Ga", 0.5, 0.5, 0.4846], ["Ga", 0.6667, 0.8333, 0.4846], ["Ga", 0.5, 0.0, 0.4846], ["Ga", 0.6667, 0.3333, 0.4846], ["Ga", 0.8333, 0.6667, 0.4846], ["Ga", 0.8333, 0.1667, 0.4846], ["N", 0.1667, 0.6667, 0.471], ["N", 0.3333, 1.0, 0.471], ["N", 0.1667, 0.1667, 0.471], ["N", 0.3333, 0.5, 0.471], ["N", 0.5, 0.8333, 0.471], ["N", 0.5, 0.3333, 0.471], ["N", 0.6667, 0.6667, 0.471], ["N", 0.8333, 1.0, 0.471], ["N", 0.6667, 0.1667, 0.471], ["N", 0.8333, 0.5, 0.471], ["N", 0.0, 0.8333, 0.471], ["N", 1.0, 0.3333, 0.471], ["Ga", 0.1667, 0.6667, 0.4295], ["Ga", 0.3333, 1.0, 0.4295], ["Ga", 0.1667, 0.1667, 0.4295], ["Ga", 0.3333, 0.5, 0.4295], ["Ga", 0.5, 0.8333, 0.4295], ["Ga", 0.5, 0.3333, 0.4295], ["Ga", 0.6667, 0.6667, 0.4295], ["Ga", 0.8333, 1.0, 0.4295], ["Ga", 0.6667, 0.1667, 0.4295], ["Ga", 0.8333, 0.5, 0.4295], ["Ga", 0.0, 0.8333, 0.4295], ["Ga", 1.0, 0.3333, 0.4295], ["N", 0.0, 0.5, 0.416], ["N", 0.1667, 0.8333, 0.416], ["N", 0.0, 0.0, 0.416], ["N", 0.1667, 0.3333, 0.416], ["N", 0.3333, 0.6667, 0.416], ["N", 0.3333, 0.1667, 0.416], ["N", 0.5, 0.5, 0.416], ["N", 0.6667, 0.8333, 0.416], ["N", 0.5, 0.0, 0.416], ["N", 0.6667, 0.3333, 0.416], ["N", 0.8333, 0.6667, 0.416], ["N", 0.8333, 0.1667, 0.416], ["Ga", 0.0, 0.5, 0.3745], ["Ga", 0.1667, 0.8333, 0.3745], ["Ga", 0.0, 0.0, 0.3745], ["Ga", 0.1667, 0.3333, 0.3745], ["Ga", 0.3333, 0.6667, 0.3745], ["Ga", 0.3333, 0.1667, 0.3745], ["Ga", 0.5, 0.5, 0.3745], ["Ga", 0.6667, 0.8333, 0.3745], ["Ga", 0.5, 0.0, 0.3745], ["Ga", 0.6667, 0.3333, 0.3745], ["Ga", 0.8333, 0.6667, 0.3745], ["Ga", 0.8333, 0.1667, 0.3745], ["N", 0.1667, 0.6667, 0.3609], ["N", 0.3333, 1.0, 0.3609], ["N", 0.1667, 0.1667, 0.3609], ["N", 0.3333, 0.5, 0.3609], ["N", 0.5, 0.8333, 0.3609], ["N", 0.5, 0.3333, 0.3609], ["N", 0.6667, 0.6667, 0.3609], ["N", 0.8333, 1.0, 0.3609], ["N", 0.6667, 0.1667, 0.3609], ["N", 0.8333, 0.5, 0.3609], ["N", 0.0, 0.8333, 0.3609], ["N", 1.0, 0.3333, 0.3609], ["H", 0.3333, 1.0, 0.3393], ["H", 0.1667, 0.1667, 0.3393], ["H", 0.3333, 0.5, 0.3393], ["H", 0.5, 0.8333, 0.3393], ["H", 0.6667, 0.6667, 0.3393], ["H", 0.6667, 0.1667, 0.3393], ["H", 0.8333, 0.5, 0.3393], ["H", 0.0, 0.8333, 0.3393], ["H", 1.0, 0.3333, 0.3393], ["Ga", 0.0, 0.498, 0.0044], ["Ga", 0.1661, 0.8373, 0.9987], ["Ga", 0.0045, 0.0009, 0.0055], ["Ga", 0.1754, 0.3314, 0.995], ["Ga", 0.338, 0.6691, 0.0022], ["Ga", 0.3351, 0.1639, 0.9966], ["Ga", 0.5028, 0.4988, 0.9978], ["Ga", 0.673, 0.8339, 0.9981], ["Ga", 0.5069, 0.0057, 0.9994], ["Ga", 0.6761, 0.332, 0.998], ["Ga", 0.8371, 0.6689, 0.9995], ["Ga", 0.836, 0.1651, 0.0047], ["N", 0.1692, 0.6673, 0.0123], ["N", 0.336, 0.9975, 0.0129], ["N", 0.1734, 0.1703, 0.0143], ["N", 0.3348, 0.5008, 0.0124], ["N", 0.5051, 0.8346, 0.0121], ["N", 0.5067, 0.3322, 0.0112], ["N", 0.668, 0.6661, 0.0124], ["N", 0.8334, 0.9973, 0.016], ["N", 0.6708, 0.1678, 0.0155], ["N", 0.8357, 0.5004, 0.0139], ["N", 0.0014, 0.8321, 0.0152], ["N", 0.0082, 0.3346, 0.0125], ["Ga", 0.1678, 0.6684, 0.0552], ["Ga", 0.3336, 0.0006, 0.0541], ["Ga", 0.1694, 0.1687, 0.0548], ["Ga", 0.3332, 0.4987, 0.0542], ["Ga", 0.502, 0.8348, 0.0545], ["Ga", 0.5006, 0.3325, 0.0533], ["Ga", 0.6665, 0.6665, 0.054], ["Ga", 0.8324, 0.9985, 0.0563], ["Ga", 0.666, 0.1671, 0.0557], ["Ga", 0.8317, 0.4996, 0.0553], ["Ga", 1.0, 0.8324, 0.0557], ["Ga", 0.0027, 0.3332, 0.055], ["N", 0.0, 0.5, 0.0686], ["N", 0.1667, 0.8333, 0.0686], ["N", 0.0, 0.0, 0.0686], ["N", 0.1667, 0.3333, 0.0686], ["N", 0.3333, 0.6667, 0.0686], ["N", 0.3333, 0.1667, 0.0686], ["N", 0.5, 0.5, 0.0686], ["N", 0.6667, 0.8333, 0.0686], ["N", 0.5, 0.0, 0.0686], ["N", 0.6667, 0.3333, 0.0686], ["N", 0.8333, 0.6667, 0.0686], ["N", 0.8333, 0.1667, 0.0686], ["Ga", 0.0, 0.5, 0.1101], ["Ga", 0.1667, 0.8333, 0.1101], ["Ga", 0.0, 0.0, 0.1101], ["Ga", 0.1667, 0.3333, 0.1101], ["Ga", 0.3333, 0.6667, 0.1101], ["Ga", 0.3333, 0.1667, 0.1101], ["Ga", 0.5, 0.5, 0.1101], ["Ga", 0.6667, 0.8333, 0.1101], ["Ga", 0.5, 0.0, 0.1101], ["Ga", 0.6667, 0.3333, 0.1101], ["Ga", 0.8333, 0.6667, 0.1101], ["Ga", 0.8333, 0.1667, 0.1101], ["N", 0.1667, 0.6667, 0.1237], ["N", 0.3333, 1.0, 0.1237], ["N", 0.1667, 0.1667, 0.1237], ["N", 0.3333, 0.5, 0.1237], ["N", 0.5, 0.8333, 0.1237], ["N", 0.5, 0.3333, 0.1237], ["N", 0.6667, 0.6667, 0.1237], ["N", 0.8333, 1.0, 0.1237], ["N", 0.6667, 0.1667, 0.1237], ["N", 0.8333, 0.5, 0.1237], ["N", 0.0, 0.8333, 0.1237], ["N", 1.0, 0.3333, 0.1237], ["Ga", 0.1667, 0.6667, 0.1651], ["Ga", 0.3333, 1.0, 0.1651], ["Ga", 0.1667, 0.1667, 0.1651], ["Ga", 0.3333, 0.5, 0.1651], ["Ga", 0.5, 0.8333, 0.1651], ["Ga", 0.5, 0.3333, 0.1651], ["Ga", 0.6667, 0.6667, 0.1651], ["Ga", 0.8333, 1.0, 0.1651], ["Ga", 0.6667, 0.1667, 0.1651], ["Ga", 0.8333, 0.5, 0.1651], ["Ga", 0.0, 0.8333, 0.1651], ["Ga", 1.0, 0.3333, 0.1651], ["N", 0.0, 0.5, 0.1787], ["N", 0.1667, 0.8333, 0.1787], ["N", 0.0, 0.0, 0.1787], ["N", 0.1667, 0.3333, 0.1787], ["N", 0.3333, 0.6667, 0.1787], ["N", 0.3333, 0.1667, 0.1787], ["N", 0.5, 0.5, 0.1787], ["N", 0.6667, 0.8333, 0.1787], ["N", 0.5, 0.0, 0.1787], ["N", 0.6667, 0.3333, 0.1787], ["N", 0.8333, 0.6667, 0.1787], ["N", 0.8333, 0.1667, 0.1787], ["Ga", 0.0, 0.5, 0.2202], ["Ga", 0.1667, 0.8333, 0.2202], ["Ga", 0.0, 0.0, 0.2202], ["Ga", 0.1667, 0.3333, 0.2202], ["Ga", 0.3333, 0.6667, 0.2202], ["Ga", 0.3333, 0.1667, 0.2202], ["Ga", 0.5, 0.5, 0.2202], ["Ga", 0.6667, 0.8333, 0.2202], ["Ga", 0.5, 0.0, 0.2202], ["Ga", 0.6667, 0.3333, 0.2202], ["Ga", 0.8333, 0.6667, 0.2202], ["Ga", 0.8333, 0.1667, 0.2202], ["N", 0.1667, 0.6667, 0.2338], ["N", 0.3333, 1.0, 0.2338], ["N", 0.1667, 0.1667, 0.2338], ["N", 0.3333, 0.5, 0.2338], ["N", 0.5, 0.8333, 0.2338], ["N", 0.5, 0.3333, 0.2338], ["N", 0.6667, 0.6667, 0.2338], ["N", 0.8333, 1.0, 0.2338], ["N", 0.6667, 0.1667, 0.2338], ["N", 0.8333, 0.5, 0.2338], ["N", 0.0, 0.8333, 0.2338], ["N", 1.0, 0.3333, 0.2338], ["H", 0.3333, 1.0, 0.2554], ["H", 0.1667, 0.1667, 0.2554], ["H", 0.3333, 0.5, 0.2554], ["H", 0.5, 0.8333, 0.2554], ["H", 0.6667, 0.6667, 0.2554], ["H", 0.6667, 0.1667, 0.2554], ["H", 0.8333, 0.5, 0.2554], ["H", 0.0, 0.8333, 0.2554], ["H", 1.0, 0.3333, 0.2554], ["Si", 0.225, 0.7447, 0.8017], ["Si", 0.4043, 0.3951, 0.7618], ["Al", 0.1266, 0.1329, 0.9446], ["O", 0.7394, 0.7725, 0.8746], ["N", 0.4315, 0.1756, 0.6933], ["O", 0.8225, 0.9421, 0.6813], ["O", 0.6995, 0.2943, 0.7504], ["O", 0.0179, 0.5697, 0.8711], ["O", 0.8947, 0.5837, 0.745], ["O", 0.9771, 0.3662, 0.9086], ["N", 0.3607, 0.785, 0.9373], ["O", 0.5003, 0.4888, 0.6312], ["O", 0.8352, 0.9243, 0.7701], ["Al", 0.4074, 0.3781, 0.8667], ["Si", 0.5619, 0.2502, 0.7686], ["Al", 0.8964, 0.1919, 0.8996], ["Si", 0.8676, 0.8185, 0.8529], ["O", 0.1778, 0.8472, 0.8845], ["O", 0.3034, 0.2888, 0.7856], ["O", 0.0309, 0.1811, 0.7757], ["Si", 0.4321, 0.9526, 0.9358], ["O", 0.3426, 0.6524, 0.6348], ["Si", 0.564, 0.6061, 0.7025], ["O", 0.3302, 0.528, 0.9195], ["Si", 0.371, 0.6866, 0.9111], ["O", 0.0145, 0.5987, 0.9298], ["O", 0.1026, 0.1295, 0.8228], ["O", 0.834, 0.3215, 0.6187], ["Si", 0.4434, 0.6972, 0.7751], ["O", 0.7533, 0.6599, 0.7851], ["O", 0.7285, 0.1384, 0.9163], ["O", 0.4808, 0.5017, 0.9601], ["O", 0.6236, 0.1383, 0.8463], ["N", 0.43, 0.1117, 0.7519], ["Si", 0.8487, 0.0091, 0.9509], ["Si", 0.9835, 0.0537, 0.6849], ["Si", 0.2037, 0.5762, 0.6555], ["O", 0.3123, 0.1683, 0.6338], ["O", 0.8881, 0.6836, 0.8505], ["O", 0.6551, 0.3572, 0.642], ["O", 0.7624, 0.4175, 0.8361], ["Si", 0.8037, 0.3608, 0.6504], ["N", 0.0178, 0.9606, 0.8666], ["O", 0.4189, 0.0654, 0.915], ["O", 0.8062, 0.134, 0.7514], ["O", 0.1241, 0.4478, 0.6785], ["Si", 0.9533, 0.6763, 0.6551], ["O", 0.1294, 0.82, 0.9615], ["O", 0.06, 0.9988, 0.7054], ["O", 0.2763, 0.29, 0.6781], ["O", 0.077, 0.655, 0.7864], ["Al", 0.311, 0.6694, 0.7189], ["Si", 0.1207, 0.8942, 0.6991], ["O", 0.4272, 0.7667, 0.7467], ["N", 0.5462, 0.0492, 0.9609], ["O", 0.416, 0.5414, 0.7666], ["O", 0.0563, 0.0846, 0.6528], ["O", 0.8066, 0.6419, 0.6372], ["O", 0.8983, 0.5144, 0.6644], ["O", 0.187, 0.3304, 0.6294], ["O", 0.9472, 0.1603, 0.8663], ["O", 0.9572, 0.4048, 0.7686], ["Si", 0.9351, 0.484, 0.9046], ["O", 0.8257, 0.8554, 0.8228], ["O", 0.7636, 0.8565, 0.628], ["O", 0.2763, 0.6751, 0.8835], ["O", 0.9394, 0.0836, 0.9226], ["O", 0.5607, 0.4036, 0.7636], ["O", 0.0031, 0.1957, 0.6977], ["Si", 0.7067, 0.1733, 0.9482], ["Si", 0.4028, 0.0457, 0.7173], ["Si", 0.3982, 0.3045, 0.6991], ["O", 0.3264, 0.6798, 0.7981], ["O", 0.2046, 0.7551, 0.8354], ["Si", 0.0231, 0.5669, 0.757], ["O", 0.7122, 0.8679, 0.9597], ["Si", 0.8617, 0.0789, 0.7773], ["O", 0.5653, 0.2355, 0.8022], ["O", 0.7435, 0.3214, 0.9624], ["O", 0.0714, 0.7578, 0.6315], ["N", 0.2922, 0.1315, 0.959], ["Al", 0.4307, 0.8707, 0.668], ["O", 0.7813, 0.0772, 0.806], ["O", 0.6536, 0.6829, 0.6728], ["O", 0.8409, 0.2588, 0.668], ["O", 0.4677, 0.9646, 0.6999], ["O", 0.5849, 0.8516, 0.8481], ["O", 0.2747, 0.7095, 0.6799], ["O", 0.2936, 0.8984, 0.7875], ["Si", 0.0872, 0.9188, 0.894], ["O", 0.8262, 0.1384, 0.965], ["O", 0.9781, 0.8169, 0.9178], ["Si", 0.8394, 0.527, 0.8619], ["Si", 0.1473, 0.1546, 0.7902], ["O", 0.4844, 0.5608, 0.8627], ["Si", 0.2643, 0.9812, 0.7626], ["Al", 0.7403, 0.5778, 0.7538], ["O", 0.1575, 0.027, 0.7756], ["Si", 0.2094, 0.2254, 0.6482], ["N", 0.7828, 0.4605, 0.8937], ["Al", 0.3698, 0.0819, 0.659], ["Si", 0.0769, 0.1366, 0.8565], ["O", 0.5912, 0.7737, 0.7916], ["Si", 0.9907, 0.7217, 0.9429], ["O", 0.909, 0.3547, 0.7165], ["Al", 0.6323, 0.5161, 0.6531], ["O", 0.5412, 0.4516, 0.6885], ["O", 0.5785, 0.8695, 0.659], ["O", 0.1841, 0.0704, 0.9116], ["O", 0.3551, 0.3336, 0.73], ["O", 0.9854, 0.0135, 0.9668], ["Si", 0.5777, 0.7302, 0.8693], ["O", 0.4221, 0.6075, 0.7044], ["O", 0.53, 0.7611, 0.8997], ["Si", 0.349, 0.4195, 0.9391], ["N", 0.192, 0.3157, 0.9559], ["O", 0.2219, 0.9412, 0.6718], ["O", 0.1482, 0.6029, 0.7348], ["Si", 0.749, 0.797, 0.7923], ["Al", 0.6684, 0.0186, 0.8343], ["Si", 0.6097, 0.2716, 0.836], ["O", 0.9845, 0.7526, 0.6857], ["O", 0.3929, 0.321, 0.916], ["O", 0.2269, 0.2612, 0.8679], ["Si", 0.8442, 0.2931, 0.7472], ["O", 0.8518, 0.6594, 0.9621], ["N", 0.2276, 0.9194, 0.7277], ["Si", 0.1731, 0.7155, 0.868], ["O", 0.0839, 0.5249, 0.6315], ["O", 0.6642, 0.6348, 0.7285], ["Si", 0.9753, 0.3208, 0.6899], ["Si", 0.348, 0.1567, 0.9258], ["O", 0.4414, 0.9938, 0.6387], ["O", 0.4972, 0.2998, 0.8526], ["Si", 0.7035, 0.8413, 0.6597]]}, "definitions": "The barrier for holes is the channel's valence edge less the insulator's, and that for electrons is the insulator's conduction edge less the channel's. By our own rule, the glass's valence edge passes over one filled level for every 20 anions, which in oxides usually puts it 0.2 to 0.7 eV under the highest, and with nitrogen can put it further. Its conduction edge passes over up to as many empty levels that are spread over fewer than ten atoms.", "run_times": ["r²SCAN and HSE06 on the channel's crystal (4 atoms): 11 s on 16 vCPUs (Intel Xeon).", "melt, quench and vibrations of the glass with PET-MAD, 6 runs (118 atoms): 1,769 to 3,896 s each on 4 vCPUs (AMD EPYC).", "r²SCAN relaxation of the glass in the DFT code, 6 runs (118 atoms): 90 to 330 s each on 16 vCPUs (AMD EPYC, Intel Xeon).", "levels of the glass in the DFT code, once with HSE06 and twice with dielectric-dependent PBE0, 6 runs (118 atoms): 316 to 517 s each on 16 vCPUs (AMD EPYC, Intel Xeon).", "melt and quench of the insulator on the channel with PET-MAD, 10 runs (303 atoms): 811 to 2,519 s each on 16 vCPUs (AMD EPYC, Intel Xeon).", "r²SCAN relaxation of the stack in the DFT code, 10 runs (393 atoms): 406 to 1,847 s each on 16 vCPUs (AMD EPYC, Intel Xeon)."]}